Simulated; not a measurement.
{"formula": "Cd2GeSiAs4", "space_group": "I-4", "property": "point defect", "of": {"defect": "Si vacancy"}, "method": {"name": "HSE06 supercell at one k-point, with the atoms held where r²SCAN+rVV10 left them after a search in PBEsol, and corrected for its size", "program": "VASP 6.6.1, with our DFT code for the band gap and the permittivities, our DFT code for the step to the valence-band top, and pydefect 0.10.1 for the correction", "known_error": "This sort of defect wasn't checked systematically, but donors' levels deeper than 0.1 eV were 0.3 eV from measured ones on average, and anion vacancies' 0.5 eV. Any check of this hybrid's levels against measurement, here or in the notes, used r²SCAN's step from the supercell's highest filled level to the valence-band top. None was repeated with the hybrid's own step, which is used here. That step is calculated in our DFT code, and is taken to be the same in VASP."}, "notes": ["Charges from +2 to −4 were calculated, in a supercell of 48 atoms whose images lie 10.9 Å apart. There, at one mean-value k-point, away from Γ, VASP relaxed 42 defect structures with PBEsol, and then, with r²SCAN+rVV10, the best at each charge that the defect held. A relaxation stops, often at its first step in the second functional, once it is predicted to gain under 4 meV more in the first or 8 meV in the second, and that gain is counted. One that runs out of steps may have up to 50 meV left. The size correction (after Kumagai and Oba) uses a static permittivity of 14.9 to 15.0 by axis."], "caution": "Some of these results are doubtful; see the notes after them.", "values": {"host_band_gap_eV": 1.01, "stable_charges": [2, 0], "further_charges_may_be_stable": true, "transition_levels": [{"charges": "+2/0", "above_valence_band_eV": 0.02, "below_conduction_band_eV": 0.99}]}, "structure": {"cell": {"a": 5.927, "c": 11.061}, "sites": [["Cd", "2a", 0, 0, 0], ["Cd", "2c", 0, 0.5, 0.25], ["Ge", "2b", 0, 0, 0.5], ["Si", "2d", 0, 0.5, 0.75], ["As", "8g", 0.2158, 0.2557, 0.6278]], "relaxed_in": "r²SCAN+rVV10", "starting_structure": "a calculated one from the Open Quantum Materials Database"}, "ground_state": {"method": "r²SCAN+rVV10", "program": "our DFT code", "energy_above_hull_meV_per_atom": 0, "magnetic_order": "none"}, "notes_on_the_results": {"notes": ["VASP then ran HSE06 on seven of the defect's structures and on the perfect cell, with the atoms held. Those are the states that were stable in r²SCAN or might become so, and the hybrid hasn't tested any other charge. The valence-band top is the perfect cell's highest level, moved by HSE06's own step from its k-point to the true top, and the gap of 1.0 eV is HSE06's by our DFT code. The step from the perfect cell's highest filled level to the valence-band top is 0.45 eV, by two HSE06 runs in our DFT code on r²SCAN+rVV10's structures: the perfect supercell at its one k-point, and the crystal's own cell on a k-mesh. Having only one k-point shifts that level, usually downwards through the exact exchange, and counting the step from it cancels that error.", "A hybrid can put a charge's structures and spins in another order than r²SCAN+rVV10 does, and tends to favour bonds between anions. So any other one that r²SCAN+rVV10 had relaxed was to be repeated too, if by r²SCAN+rVV10's differences of energy it would come within 0.2 eV of being stable in HSE06, or within 0.8 eV where it has more such bonds than r²SCAN+rVV10's choice. That added two runs, at a charge of +2 and −2, but none of them changes the stable states.", "As the Fermi level rises through the gap, the defect's charge goes from +2 to 0. (+2/0) lies 0.02 eV above the valence-band top and 0.99 eV below the conduction-band bottom. It takes more than one electron at once, but there the charge +1 lies 0.07 eV higher, so near that a negative U isn't shown. No negative state was found to be stable in the gap (though the crossing (0/−2) lies only 0.01 eV inside the conduction band).", "Counting from the valence-band top, the study from r²SCAN+rVV10's energies, in the same gap, has (0/−2) at 0.89 eV.", "At a charge of 0, one As atom nearby moves 2.1 Å, into the empty site, and then has 3 As at 2.47 Å. At a charge of +2, one As atom nearby moves 2.1 Å, into the empty site, and then has 3 As at 2.46 Å.", "At a charge of −2 or above, the vacancy's holes can bond the anions around it in many ways. So further starting structures brought those anions together, or moved one towards the empty site. The most promising new structures, if any, were also relaxed in r²SCAN+rVV10, and count where it finds them clearly lower. A still lower one isn't ruled out. That near the valence-band top, and at so high a charge, (+2/0) may not lie in the gap at all, given the error of the correction for the cell's size.", "At a charge of 0 and +2 it has in effect become As on Si's site beside a vacancy of As. No barrier to that change was calculated, so a plain vacancy may persist, with other levels. Only the nearest neighbours are listed, so longer bonds may be left out.", "The remaining notes are on the crystal's structure and ground state.", "At its size, the gap in r²SCAN+rVV10 is typically 20 to 40% too narrow, by our tests, and can be under half the real one."]}, "run_times": {"this_property": ["Our DFT code, r²SCAN single point, 2 runs (8 atoms): 8 s (4×4×4 k-mesh) and 16 s (200 k-points) on 4 vCPUs (AMD EPYC).", "Our DFT code, r²SCAN single point with band energies, 3 runs (8 atoms): from 13 s (128 k-points, bands at 3 k-points) to 30 s (128 k-points, bands at 97 k-points) on 4 vCPUs (AMD EPYC), summing to 56 s.", "Our DFT code, HSE06 single point with band energies (8 atoms, 75 k-points, bands at 2 k-points): 71 s on 16 vCPUs (AMD EPYC).", "Our DFT code, r²SCAN DFPT Γ-point phonons, permittivity and Born charges with their ground state (8 atoms, 200 k-points, further k-points of its own for the field's response): 2.4 min on 16 vCPUs (AMD EPYC).", "pydefect, finite-size charge corrections, 46 runs: 1 to 3 s each on 4 vCPUs (AMD EPYC), summing to 97 s.", "Our DFT code, HSE06 single point of the perfect supercell for the step to the valence-band top (48 atoms, 1 k-point): 31 s on 16 vCPUs (Intel Xeon).", "Our DFT code, HSE06 single point with band edges for the step to the valence-band top (8 atoms, 125 k-points): 32 s on 16 vCPUs (Intel Xeon).", "Its runs, timed or not, include those on the perfect crystal, and the semilocal search for the defect's structures."]}}